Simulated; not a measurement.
{"material": "monolayer PdSe₂ on Pd(111)", "family": "contacts to monolayer semiconductors", "design": {"channel": "PdSe2", "contact": "Pd", "face": null}, "system": "monolayer PdSe₂ on Pd(111)", "channel": "PdSe₂", "contact": "Pd", "contact_structure": "fcc", "contact_face": "(111)", "method": "One unstrained sheet on a slab of the contact, relaxed in r²SCAN+rVV10 by our DFT code, with 0.1 eV of Gaussian smearing, from a structure that the learned potential PET-MAD had chosen and relaxed. The free sheet's HSE06 band edges, with spin–orbit shifts from r²SCAN in VASP, are placed by the electrostatic potential at the sheet's innermost atoms. The values are the cells' weighted mean.", "check_against_measurements": {"summary": "Against published spectra of 18 monolayers on clean conductors (such as those of Bruix et al.), hole barriers were 0.20 eV off (root mean square, and 0.64 at worst), and the change from one channel to another 0.13 eV off, while three monolayer transistors' electron barriers (Xing et al. and Liu et al.) were 0.16 to 0.63 eV under the calculated ones. The change from one contact to another is much less sure: in those spectra it was 0.23 eV off, no better than predicting no change (0.20), and in devices, mostly of thicker flakes that were calculated as one sheet, it was 0.34 eV off against 0.42, a gain that rests on one laboratory's series, with only 5 of 14 large calculated changes measured at half their size or more. One more measured contact gave no result, as its relaxation didn't settle. A later comparison, with one spectrum each of MoSSe, WSSe, PtTe₂, phosphorene, arsenene and PbI₂ (such as that of Sakano et al.), was worse: their hole barriers were 0.38 eV off (0.73 for phosphorene), and a change of channel 0.41 eV, against 0.73 for predicting none. Beyond those, only the dichalcogenides of Mo and W, PtSe₂, InSe and GaSe were compared. The other properties, the metallic compounds and most of the other contacts weren't.", "properties": {"electron barrier": {"bar": "missed, with an error of 0.23 eV in a change of contact in spectra, against 0.20 for predicting no change, though it met the bar in devices and, over all the spectra, for a change of channel", "least_change_taken_as_resolved": "0.45 eV"}, "hole barrier": {"bar": "missed, with an error of 0.23 eV in a change of contact in spectra, against 0.20 for predicting no change, though it met the bar in devices and, over all the spectra, for a change of channel", "least_change_taken_as_resolved": "0.45 eV"}}, "failed": {"a barrier's change between two contacts, against spectra": "an error in a change of 0.23 eV, against a bar of 0.40 and 0.20 for predicting no change, though it beat that against devices"}}, "limits": "This is an ideal, clean and static contact to an undoped sheet, unlike a metal that is evaporated straight onto one. The free sheet's edges are moved rigidly, which leaves out the contact's screening of the gap and the mixing of their states. Barriers read from transistors can be far lower. Only pure Fe, Co and Ni have spin, and no charge density wave is looked for, though a contact's free top layer can relax into one. The sheet can shift one thin slab's work function by up to about 0.3 eV.", "caution": "Some of these results are doubtful; see the notes after them.", "definitions": "The electron barrier is the sheet's conduction edge less the Fermi level, and the hole barrier the Fermi level less its valence edge. The spacing is between the two facing planes of atoms. The work of separation parts the two without letting either relax.", "free_sheet": {"structure": "pentagonal", "lattice_A": [5.642, 5.847], "ionisation_energy_eV": 5.971, "electron_affinity_eV": 3.726}, "values": {"electron_barrier_eV": 1.015, "hole_barrier_eV": 1.23, "work_function_of_slab_underside_eV": 5.315, "vacuum_level_change_on_adding_sheet_eV": -0.284, "rigid_work_of_separation_J_per_m2": 1.876, "spacing_between_outer_planes_A": 2.058}, "cells": [{"contact_thickness": "4 planes", "contact_strains": [0.0302, -0.0224], "area_A2": 98.95, "weight": 0.5, "values": {"electron_barrier_eV": 1.014, "hole_barrier_eV": 1.231, "work_function_of_slab_underside_eV": 5.32, "vacuum_level_change_on_adding_sheet_eV": -0.285, "rigid_work_of_separation_J_per_m2": 1.872, "spacing_between_outer_planes_A": 2.054}, "largest_force_eV_per_A": 0.013, "structure_from_learned_potential": {"cell_A": [[5.642, 5.847, 0.0], [-11.283, 5.847, 0.0], [0.0, 0.0, 24.526]], "symbols": ["Se", "Se", "Pd", "Pd", "Se", "Se", "Se", "Se", "Pd", "Pd", "Se", "Se", "Se", "Se", "Pd", "Pd", "Se", "Se", "Pd", "Pd", "Pd", "Pd", "Pd", "Pd", "Pd", "Pd", "Pd", "Pd", "Pd", "Pd", "Pd", "Pd", "Pd", "Pd", "Pd", "Pd", "Pd", "Pd", "Pd", "Pd", "Pd", "Pd", "Pd", "Pd", "Pd", "Pd", "Pd", "Pd", "Pd", "Pd", "Pd", "Pd", "Pd", "Pd", "Pd", "Pd", "Pd", "Pd", "Pd", "Pd", "Pd", "Pd", "Pd", "Pd", "Pd", "Pd", "Pd", "Pd", "Pd", "Pd", "Pd", "Pd", "Pd", "Pd", "Pd", "Pd", "Pd", "Pd"], "positions_A": [[-1.828, 10.665, 17.484], [-0.366, 13.506, 17.363], [0.251, 11.371, 16.36], [3.204, 14.298, 16.689], [0.975, 15.006, 16.057], [2.619, 12.106, 15.757], [3.657, 4.734, 17.4], [5.262, 7.704, 17.48], [5.836, 5.518, 16.649], [8.783, 8.43, 16.397], [6.441, 9.088, 15.73], [8.076, 6.153, 15.844], [3.643, 10.601, 17.472], [5.337, 13.543, 17.526], [5.781, 11.344, 16.556], [8.765, 14.286, 16.514], [6.497, 14.926, 15.673], [8.021, 12.047, 15.956], [-0.045, -0.026, 13.77], [1.828, 1.929, 13.806], [-0.766, 2.756, 13.859], [-3.359, 3.504, 13.718], [-6.114, 4.259, 13.8], [-8.718, 4.986, 13.744], [3.715, 3.879, 13.776], [1.097, 4.75, 13.759], [-1.562, 5.485, 13.871], [-4.28, 6.22, 13.705], [-6.864, 6.981, 13.824], [3.041, 6.626, 13.726], [0.325, 7.417, 13.827], [-2.331, 8.153, 13.787], [-4.997, 8.912, 13.739], [-6.018, 10.134, 11.509], [-9.779, 6.236, 11.509], [-1.128, 1.169, 11.509], [-3.761, 1.949, 11.509], [-0.752, 8.575, 11.509], [-3.385, 9.354, 11.509], [-7.898, 8.185, 11.509], [0.752, 3.118, 11.509], [-1.88, 3.898, 11.509], [-4.513, 4.677, 11.509], [-7.146, 5.457, 11.509], [2.633, 5.067, 11.509], [0.0, 5.847, 11.509], [-2.633, 6.626, 11.509], [-5.266, 7.406, 11.509], [-6.394, 8.575, 9.264], [-4.513, 10.524, 9.264], [4.137, 5.457, 9.264], [1.504, 6.236, 9.264], [-1.128, 7.016, 9.264], [-3.761, 7.795, 9.264], [-8.274, 6.626, 9.264], [0.376, 1.559, 9.264], [-2.257, 2.339, 9.264], [-4.889, 3.118, 9.264], [-7.522, 3.898, 9.264], [2.257, 3.508, 9.264], [-0.376, 4.288, 9.264], [-3.009, 5.067, 9.264], [-5.642, 5.847, 9.264], [-6.77, 7.016, 7.0], [-4.889, 8.965, 7.0], [3.761, 3.898, 7.0], [1.128, 4.677, 7.0], [-1.504, 5.457, 7.0], [-4.137, 6.236, 7.0], [-8.65, 5.067, 7.0], [0.0, 0.0, 7.0], [3.009, 6.626, 7.0], [0.376, 7.406, 7.0], [-2.257, 8.185, 7.0], [1.88, 1.949, 7.0], [-0.752, 2.728, 7.0], [-3.385, 3.508, 7.0], [-6.018, 4.288, 7.0]]}, "structure_after_dft": {"cell_A": [[5.642, 5.847, 0.0], [-11.283, 5.847, 0.0], [0.0, 0.0, 24.526]], "symbols": ["Se", "Se", "Pd", "Pd", "Se", "Se", "Se", "Se", "Pd", "Pd", "Se", "Se", "Se", "Se", "Pd", "Pd", "Se", "Se", "Pd", "Pd", "Pd", "Pd", "Pd", "Pd", "Pd", "Pd", "Pd", "Pd", "Pd", "Pd", "Pd", "Pd", "Pd", "Pd", "Pd", "Pd", "Pd", "Pd", "Pd", "Pd", "Pd", "Pd", "Pd", "Pd", "Pd", "Pd", "Pd", "Pd", "Pd", "Pd", "Pd", "Pd", "Pd", "Pd", "Pd", "Pd", "Pd", "Pd", "Pd", "Pd", "Pd", "Pd", "Pd", "Pd", "Pd", "Pd", "Pd", "Pd", "Pd", "Pd", "Pd", "Pd", "Pd", "Pd", "Pd", "Pd", "Pd", "Pd"], "positions_A": [[-1.838, 10.645, 17.457], [-0.387, 13.503, 17.361], [0.24, 11.379, 16.366], [3.201, 14.311, 16.602], [0.951, 15.025, 16.044], [2.597, 12.092, 15.772], [3.655, 4.746, 17.408], [5.241, 7.699, 17.535], [5.812, 5.553, 16.596], [8.778, 8.469, 16.379], [6.418, 9.129, 15.727], [8.056, 6.211, 15.79], [3.685, 10.595, 17.502], [5.288, 13.534, 17.557], [5.772, 11.382, 16.519], [8.779, 14.308, 16.52], [6.506, 14.941, 15.679], [8.024, 12.092, 15.974], [-0.073, -0.026, 13.762], [1.806, 1.914, 13.793], [-0.791, 2.749, 13.856], [-3.386, 3.528, 13.716], [-6.126, 4.275, 13.777], [-8.737, 4.967, 13.738], [3.688, 3.891, 13.781], [1.075, 4.718, 13.741], [-1.574, 5.506, 13.888], [-4.275, 6.257, 13.71], [-6.886, 6.983, 13.829], [3.012, 6.618, 13.732], [0.328, 7.424, 13.823], [-2.338, 8.177, 13.776], [-5.034, 8.919, 13.731], [-6.018, 10.134, 11.504], [-9.779, 6.236, 11.504], [-1.128, 1.169, 11.504], [-3.761, 1.949, 11.504], [-0.752, 8.575, 11.504], [-3.385, 9.354, 11.504], [-7.898, 8.185, 11.504], [0.752, 3.118, 11.504], [-1.88, 3.898, 11.504], [-4.513, 4.677, 11.504], [-7.146, 5.457, 11.504], [2.633, 5.067, 11.504], [0.0, 5.847, 11.504], [-2.633, 6.626, 11.504], [-5.266, 7.406, 11.504], [-6.394, 8.575, 9.268], [-4.513, 10.524, 9.268], [4.137, 5.457, 9.268], [1.504, 6.236, 9.268], [-1.128, 7.016, 9.268], [-3.761, 7.795, 9.268], [-8.274, 6.626, 9.268], [0.376, 1.559, 9.268], [-2.257, 2.339, 9.268], [-4.889, 3.118, 9.268], [-7.522, 3.898, 9.268], [2.257, 3.508, 9.268], [-0.376, 4.288, 9.268], [-3.009, 5.067, 9.268], [-5.642, 5.847, 9.268], [-6.77, 7.016, 7.013], [-4.889, 8.965, 7.013], [3.761, 3.898, 7.013], [1.128, 4.677, 7.013], [-1.504, 5.457, 7.013], [-4.137, 6.236, 7.013], [-8.65, 5.067, 7.013], [0.0, 0.0, 7.013], [3.009, 6.626, 7.013], [0.376, 7.406, 7.013], [-2.257, 8.185, 7.013], [1.88, 1.949, 7.013], [-0.752, 2.728, 7.013], [-3.385, 3.508, 7.013], [-6.018, 4.288, 7.013]]}}, {"contact_thickness": "5 planes", "contact_strains": [0.0302, -0.0224], "area_A2": 98.95, "weight": 0.5, "values": {"electron_barrier_eV": 1.015, "hole_barrier_eV": 1.23, "work_function_of_slab_underside_eV": 5.31, "vacuum_level_change_on_adding_sheet_eV": -0.283, "rigid_work_of_separation_J_per_m2": 1.88, "spacing_between_outer_planes_A": 2.063}, "largest_force_eV_per_A": 0.013, "structure_from_learned_potential": {"cell_A": [[5.642, 5.847, 0.0], [-11.283, 5.847, 0.0], [0.0, 0.0, 26.78]], "symbols": ["Se", "Se", "Pd", "Pd", "Se", "Se", "Se", "Se", "Pd", "Pd", "Se", "Se", "Se", "Se", "Pd", "Pd", "Se", "Se", "Pd", "Pd", "Pd", "Pd", "Pd", "Pd", "Pd", "Pd", "Pd", "Pd", "Pd", "Pd", "Pd", "Pd", "Pd", "Pd", "Pd", "Pd", "Pd", "Pd", "Pd", "Pd", "Pd", "Pd", "Pd", "Pd", "Pd", "Pd", "Pd", "Pd", "Pd", "Pd", "Pd", "Pd", "Pd", "Pd", "Pd", "Pd", "Pd", "Pd", "Pd", "Pd", "Pd", "Pd", "Pd", "Pd", "Pd", "Pd", "Pd", "Pd", "Pd", "Pd", "Pd", "Pd", "Pd", "Pd", "Pd", "Pd", "Pd", "Pd", "Pd", "Pd", "Pd", "Pd", "Pd", "Pd", "Pd", "Pd", "Pd", "Pd", "Pd", "Pd", "Pd", "Pd", "Pd"], "positions_A": [[-1.828, 10.664, 19.738], [-0.364, 13.508, 19.614], [0.25, 11.371, 18.612], [3.205, 14.296, 18.94], [0.977, 15.007, 18.308], [2.62, 12.105, 18.01], [3.657, 4.736, 19.65], [5.263, 7.705, 19.732], [5.837, 5.519, 18.902], [8.784, 8.431, 18.648], [6.441, 9.088, 17.981], [8.079, 6.153, 18.095], [3.644, 10.6, 19.726], [5.338, 13.541, 19.78], [5.781, 11.343, 18.808], [8.765, 14.286, 18.765], [6.496, 14.926, 17.924], [8.02, 12.048, 18.206], [-0.046, -0.026, 16.023], [1.829, 1.929, 16.058], [-0.766, 2.756, 16.11], [-3.359, 3.504, 15.972], [-6.115, 4.258, 16.053], [-8.72, 4.985, 15.996], [3.714, 3.881, 16.029], [1.096, 4.75, 16.012], [-1.563, 5.485, 16.124], [-4.28, 6.219, 15.958], [-6.866, 6.979, 16.081], [3.04, 6.627, 15.978], [0.324, 7.418, 16.078], [-2.333, 8.154, 16.039], [-5.0, 8.91, 15.991], [-6.018, 10.134, 13.759], [-9.779, 6.236, 13.759], [-1.128, 1.169, 13.759], [-3.761, 1.949, 13.759], [-0.752, 8.575, 13.759], [-3.385, 9.354, 13.759], [-7.898, 8.185, 13.759], [0.752, 3.118, 13.759], [-1.88, 3.898, 13.759], [-4.513, 4.677, 13.759], [-7.146, 5.457, 13.759], [2.633, 5.067, 13.759], [0.0, 5.847, 13.759], [-2.633, 6.626, 13.759], [-5.266, 7.406, 13.759], [-6.394, 8.575, 11.507], [-4.513, 10.524, 11.507], [4.137, 5.457, 11.507], [1.504, 6.236, 11.507], [-1.128, 7.016, 11.507], [-3.761, 7.795, 11.507], [-8.274, 6.626, 11.507], [0.376, 1.559, 11.507], [-2.257, 2.339, 11.507], [-4.889, 3.118, 11.507], [-7.522, 3.898, 11.507], [2.257, 3.508, 11.507], [-0.376, 4.288, 11.507], [-3.009, 5.067, 11.507], [-5.642, 5.847, 11.507], [-6.77, 7.016, 9.264], [-4.889, 8.965, 9.264], [3.761, 3.898, 9.264], [1.128, 4.677, 9.264], [-1.504, 5.457, 9.264], [-4.137, 6.236, 9.264], [-8.65, 5.067, 9.264], [0.0, 0.0, 9.264], [3.009, 6.626, 9.264], [0.376, 7.406, 9.264], [-2.257, 8.185, 9.264], [1.88, 1.949, 9.264], [-0.752, 2.728, 9.264], [-3.385, 3.508, 9.264], [-6.018, 4.288, 9.264], [-7.146, 5.457, 7.0], [-5.266, 7.406, 7.0], [-7.898, 8.185, 7.0], [0.752, 3.118, 7.0], [-1.88, 3.898, 7.0], [-4.513, 4.677, 7.0], [-3.385, 9.354, 7.0], [-6.018, 10.134, 7.0], [2.633, 5.067, 7.0], [0.0, 5.847, 7.0], [-2.633, 6.626, 7.0], [-9.779, 6.236, 7.0], [-1.128, 1.169, 7.0], [-3.761, 1.949, 7.0], [-0.752, 8.575, 7.0]]}, "structure_after_dft": {"cell_A": [[5.642, 5.847, 0.0], [-11.283, 5.847, 0.0], [0.0, 0.0, 26.78]], "symbols": ["Se", "Se", "Pd", "Pd", "Se", "Se", "Se", "Se", "Pd", "Pd", "Se", "Se", "Se", "Se", "Pd", "Pd", "Se", "Se", "Pd", "Pd", "Pd", "Pd", "Pd", "Pd", "Pd", "Pd", "Pd", "Pd", "Pd", "Pd", "Pd", "Pd", "Pd", "Pd", "Pd", "Pd", "Pd", "Pd", "Pd", "Pd", "Pd", "Pd", "Pd", "Pd", "Pd", "Pd", "Pd", "Pd", "Pd", "Pd", "Pd", "Pd", "Pd", "Pd", "Pd", "Pd", "Pd", "Pd", "Pd", "Pd", "Pd", "Pd", "Pd", "Pd", "Pd", "Pd", "Pd", "Pd", "Pd", "Pd", "Pd", "Pd", "Pd", "Pd", "Pd", "Pd", "Pd", "Pd", "Pd", "Pd", "Pd", "Pd", "Pd", "Pd", "Pd", "Pd", "Pd", "Pd", "Pd", "Pd", "Pd", "Pd", "Pd"], "positions_A": [[-1.84, 10.641, 19.704], [-0.386, 13.498, 19.607], [0.242, 11.371, 18.618], [3.198, 14.303, 18.856], [0.948, 15.016, 18.289], [2.599, 12.086, 18.022], [3.649, 4.741, 19.642], [5.246, 7.698, 19.777], [5.812, 5.546, 18.849], [8.775, 8.462, 18.624], [6.421, 9.121, 17.97], [8.054, 6.197, 18.051], [3.686, 10.596, 19.752], [5.289, 13.528, 19.806], [5.778, 11.374, 18.773], [8.776, 14.305, 18.78], [6.507, 14.934, 17.933], [8.025, 12.091, 18.214], [-0.066, -0.026, 16.009], [1.808, 1.919, 16.03], [-0.79, 2.752, 16.093], [-3.385, 3.529, 15.965], [-6.115, 4.276, 16.014], [-8.725, 4.986, 15.98], [3.693, 3.891, 16.024], [1.076, 4.72, 15.987], [-1.578, 5.508, 16.115], [-4.271, 6.254, 15.954], [-6.879, 6.991, 16.066], [3.014, 6.617, 15.97], [0.328, 7.428, 16.062], [-2.338, 8.183, 16.019], [-5.021, 8.925, 15.97], [-6.018, 10.134, 13.746], [-9.779, 6.236, 13.746], [-1.128, 1.169, 13.746], [-3.761, 1.949, 13.746], [-0.752, 8.575, 13.746], [-3.385, 9.354, 13.746], [-7.898, 8.185, 13.746], [0.752, 3.118, 13.746], [-1.88, 3.898, 13.746], [-4.513, 4.677, 13.746], [-7.146, 5.457, 13.746], [2.633, 5.067, 13.746], [0.0, 5.847, 13.746], [-2.633, 6.626, 13.746], [-5.266, 7.406, 13.746], [-6.394, 8.575, 11.507], [-4.513, 10.524, 11.507], [4.137, 5.457, 11.507], [1.504, 6.236, 11.507], [-1.128, 7.016, 11.507], [-3.761, 7.795, 11.507], [-8.274, 6.626, 11.507], [0.376, 1.559, 11.507], [-2.257, 2.339, 11.507], [-4.889, 3.118, 11.507], [-7.522, 3.898, 11.507], [2.257, 3.508, 11.507], [-0.376, 4.288, 11.507], [-3.009, 5.067, 11.507], [-5.642, 5.847, 11.507], [-6.77, 7.016, 9.275], [-4.889, 8.965, 9.275], [3.761, 3.898, 9.275], [1.128, 4.677, 9.275], [-1.504, 5.457, 9.275], [-4.137, 6.236, 9.275], [-8.65, 5.067, 9.275], [0.0, 0.0, 9.275], [3.009, 6.626, 9.275], [0.376, 7.406, 9.275], [-2.257, 8.185, 9.275], [1.88, 1.949, 9.275], [-0.752, 2.728, 9.275], [-3.385, 3.508, 9.275], [-6.018, 4.288, 9.275], [-7.146, 5.457, 7.026], [-5.266, 7.406, 7.026], [-7.898, 8.185, 7.026], [0.752, 3.118, 7.026], [-1.88, 3.898, 7.026], [-4.513, 4.677, 7.026], [-3.385, 9.354, 7.026], [-6.018, 10.134, 7.026], [2.633, 5.067, 7.026], [0.0, 5.847, 7.026], [-2.633, 6.626, 7.026], [-9.779, 6.236, 7.026], [-1.128, 1.169, 7.026], [-3.761, 1.949, 7.026], [-0.752, 8.575, 7.026]]}}], "notes_on_the_results": {"notes": ["the sheet is chemically bound, by over 1 J/m², so mixed states may lie in its gap, and the barriers only say where the free sheet's edges would lie"]}, "run_times": ["starting structure from the learned potential PET-MAD, 2 runs (78 to 93 atoms): 69 to 78 s each on 16 vCPUs (AMD EPYC).", "r²SCAN+rVV10 relaxation in our DFT code, 2 runs (78 to 93 atoms): 741 to 930 s each on 16 vCPUs (AMD EPYC).", "r²SCAN+rVV10 single point in our DFT code, 2 runs (78 to 93 atoms): 110 to 169 s each on 60 vCPUs (AMD EPYC).", "r²SCAN+rVV10 single points on the whole and its two parts in our DFT code, 2 runs (78 to 93 atoms): 289 to 410 s each on 16 vCPUs (AMD EPYC, Intel Xeon)."]}